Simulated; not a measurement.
{"formula": "Sr(NO3)2", "space_group": "Fdd2", "property": "electric field gradients and quadrupole couplings", "method": {"name": "r²SCAN", "program": "dft", "known_error": "In our tests on 74 crystals, 83 quadrupole couplings of various elements lay typically 10% from the measured ones, and within 25% four times in five, though small ones can be far off."}, "notes": ["The gradients are for atoms at rest. Vzz is the tensor's principal value of largest size. A coupling is the size of eQVzz/h, for the isotope's tabulated quadrupole moment Q (Stone, IAEA, INDC(NDS)-0833, 2021). A site's number counts its element's sites in the structure's order.", "The remaining notes are on the crystal's structure and ground state.", "The gap in r²SCAN is typically 20 to 30% too narrow, by our tests."], "caution": "Some of these results are doubtful; see the notes after them.", "structure": {"cell": {"a": 11.276, "b": 12.289, "c": 6.965}, "sites": [["Sr", "8a", 0, 0, 0], ["N", "16b", 0.0265, 0.215, 0.6307], ["O", "16b", 0.0186, 0.3642, 0.2162], ["O", "16b", 0.0352, 0.1994, 0.1182], ["O", "16b", 0.1235, 0.4601, 0.8096]], "relaxed_in": "r²SCAN", "starting_structure": "a calculated one from the Alexandria database"}, "values": {"sites": {"Sr": {"Vzz_1e21_V_per_m2": -1.81, "asymmetry": 0.56, "isotope": "87Sr", "quadrupole_coupling_size_MHz": 13.4, "highest_NQR_line_MHz": 2.17}, "N": {"Vzz_1e21_V_per_m2": -0.6, "asymmetry": 0.38, "Vzz_axis": "at 67° to its shortest bond (to O)", "isotope": "14N", "quadrupole_coupling_size_MHz": 0.298, "highest_NQR_line_MHz": 0.252}, "O1": {"Vzz_1e21_V_per_m2": 21.7, "asymmetry": 0.78, "isotope": "17O", "quadrupole_coupling_size_MHz": 13.4, "highest_NQR_line_MHz": 3.67}, "O2": {"Vzz_1e21_V_per_m2": 21.9, "asymmetry": 0.66, "isotope": "17O", "quadrupole_coupling_size_MHz": 13.6, "highest_NQR_line_MHz": 3.8}, "O3": {"Vzz_1e21_V_per_m2": 21.0, "asymmetry": 0.95, "isotope": "17O", "quadrupole_coupling_size_MHz": 13.0, "highest_NQR_line_MHz": 3.47}}}, "ground_state": {"method": "r²SCAN", "program": "dft", "energy_above_hull_meV_per_atom": 29, "magnetic_order": "none"}, "notes_on_the_results": {"notes": ["By Löwdin's projections, N's p orbital along the axis of Vzz holds 1.12 electrons, and the two across it 0.99 each on average. These counts move charge from anions to cations, so they compare only between sites with like neighbours, and to about 0.03 electron. In our tests an imbalance of under 0.2 electron followed the gradient poorly.", "Where the asymmetry is near 1, Vzz's sign and axis say little.", "The remaining notes are on the crystal's structure and ground state.", "The crystal lies 29 meV per atom above another structure of this formula, a measured one (COD 9011344) in space group Pa-3."]}, "run_times": {"this_property": ["r²SCAN single point with electric field gradients (18 atoms, 189 k-points): 24 s on 4 vCPUs (AMD EPYC).", "r²SCAN single point (18 atoms, 189 k-points): 33 s on 4 vCPUs (AMD EPYC).", "Together these used 3.8 vCPU-minutes."]}}